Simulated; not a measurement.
{"formula": "Ag2CdSiSeS3", "space_group": "Cm", "property": "refractive index and optical absorption", "method": {"name": "r²SCAN by independent particles, moved to HSE06's gap, without excitons, local fields, phonons or spin–orbit coupling", "program": "dft", "known_error": "In our tests on 54 crystals with direct gaps over 1.2 eV, it missed the refractive index measured below the gap by 3% on average, while Abbe numbers were about a quarter too high, and absorption near the edge was often only half the measured."}, "notes": ["The onsets share the error of HSE06's gap. In our tests on 80 compounds of Cu or Ag, HSE06 missed the measured gap by 0.35 eV on average, and was usually too narrow.", "The remaining notes are on the crystal's structure and ground state.", "r²SCAN puts Cu's and Ag's filled d levels too high, so such a compound's gap is typically 0.6 to 1.1 eV too narrow, and can close."], "caution": "Some of these results are doubtful; see the notes after them.", "values": {"refractive_index_at_long_wavelengths": 2.43, "electronic_permittivity": 5.89, "refractive_index_at_589_nm": 2.65, "refractive_index_at_589_nm_by_polarisation": {"along b": 2.62, "at 12° from c": 2.63, "at 22° from a": 2.71}, "birefringence_at_long_wavelengths": 0.068, "birefringence_at_589_nm": 0.092, "abbe_number": null, "onset_of_direct_absorption_at_1_per_μm_eV": 2.11, "onset_above_band_gap_eV": 0.25, "onset_of_direct_absorption_at_10_per_μm_eV": 3.46, "direct_absorption_at_589_nm_per_μm": 0.97, "efficiency_of_an_ideal_solar_cell_0.5_μm_thick_by_direct_absorption_percent": 17.2}, "structure": {"cell": {"a": 8.005, "b": 7.881, "c": 7.051, "beta": 124.03}, "sites": [["Ag", "4b", 0, 0.2283, 0], ["Cd", "2a", 0.4806, 0, 0.4857], ["Si", "2a", 0.9771, 0, 0.4824], ["Se", "2a", 0.3209, 0, 0.7286], ["S", "2a", 0.8672, 0, 0.6972], ["S", "4b", 0.3756, 0.2827, 0.2623]], "relaxed_in": "r²SCAN", "starting_structure": "a calculated one from the Open Quantum Materials Database"}, "ground_state": {"method": "r²SCAN", "program": "dft", "energy_above_hull_meV_per_atom": 25, "magnetic_order": "none"}, "notes_on_the_results": {"notes": ["Every transition is moved up by 0.64 eV, which makes the least direct gap 2.01 eV, as in HSE06. The band gap in HSE06 is 1.86 eV, and without phonons nothing is absorbed between the two.", "The transition across r²SCAN's least direct gap, at Γ, is allowed: its Kane energy 2|p|²/m is 1.3 eV, as a mean over polarisations. Another strong transition lies only 0.08 eV higher, and isn't counted.", "Some polarisation reaches 1 per μm at 2.04 eV, and at 2.52 eV all of them do, a spread of 0.49 eV.", "Up to 9 eV, the mean ε₂, smoothed, has peaks of 8.2 at 5.7 eV and 7.3 at 7.7 eV.", "Light of 589 nm lies above the direct gap, so the index there is the real part of a complex one, which we haven't tested and which can change fast with the wavelength. The mean index rises by 0.1152 from 656 to 486 nm, for an Abbe number of 14.3, which doesn't count, since the crystal absorbs at or near those wavelengths.", "Sunlight (AM1.5G) offers 17.9 mA/cm² above the band gap of 1.86 eV, of which a film 500 nm thick on a mirror, with no reflection at its front, absorbs 12.0. With only the radiative loss of a perfect absorber with that gap, a film's efficiency would be 17.2%."]}, "run_times": {"this_property": ["HSE06 single point with band energies (8 atoms, 75 k-points, bands at 3 k-points): 95 s on 16 vCPUs (Intel Xeon).", "r²SCAN single point with independent-particle optics, 2 runs (8 atoms, 100 k-points): 14 s (1 k-point for the optics, 13 empty bands) and 4.0 min (35 empty bands) on 4 vCPUs (AMD EPYC).", "Together these used 42 vCPU-minutes."]}}